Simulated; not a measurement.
{"formula": "LaZnIn5", "space_group": "P4/mmm", "property": "Bader charges", "method": {"name": "r²SCAN, with Bader's analysis of the density", "program": "our DFT code", "known_error": "In our tests on over 100 crystals, our DFT code's and VASP's mean charges of an element differed by 0.01 e in the median, and by about 0.3 e at most, in perchlorates, where our DFT code's match a calculation with all the electrons."}, "notes": ["Sites are numbered by element in the order of the structure's list, and are given only where an element's atoms differ by 0.05 e or more.", "A Bader charge is not an oxidation state: in a salt it's usually smaller, and in an alloy it also counts how the atoms share the space.", "Our own script averages the atoms' charges, and gives any maximum of the density on a bond between two like atoms of a non-metal or metalloid to those atoms.", "Electrons between the atoms, as in an electride, count as an atom's unless the density has a maximum there."], "values": {"mean_charges_e": {"La": 1.27, "Zn": -0.16, "In": -0.22}, "charges_of_unlike_sites_e": {"In1": -0.32, "In2": -0.19}, "mean_basin_volumes_Å3": {"La": 23.6, "Zn": 17.8, "In": 27.7}}, "structure": {"cell": {"a": 4.865, "c": 7.593}, "sites": [["La", "1a", 0, 0, 0], ["Zn", "1b", 0, 0, 0.5], ["In", "1c", 0.5, 0.5, 0], ["In", "4i", 0, 0.5, 0.3011]], "relaxed_in": "r²SCAN", "starting_structure": "a calculated one from the Alexandria database"}, "ground_state": {"method": "r²SCAN", "program": "our DFT code", "energy_above_hull_meV_per_atom": 37, "magnetic_order": "none"}, "run_times": {"this_property": ["Our DFT code, r²SCAN single point with Bader charges (7 atoms, 490 k-points): 20 s on 4 vCPUs (AMD EPYC)."]}}